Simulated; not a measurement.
{"formula": "C13H9BrOS", "space_group": "P2_1", "property": "effective masses", "method": {"name": "r²SCAN+rVV10 without spin–orbit coupling or phonons, as the bare bands' conductivity masses, averaged over each edge's carriers at 300 K", "program": "The DFT code and BoltzTraP2 26.3.1"}, "notes": ["A carrier's mass is the harmonic mean over directions.", "The distance to the next band is the least at one k-point, among the states within 0.1 eV of the edge.", "A density-of-states mass gives the effective density of states at 300 K, and can lie under the conductivity mass where a band isn't parabolic.", "Values are capped at 50 mₑ. A heavier mass is only rough, and the interpolation's noise can make it far too light.", "Coordinates of k are in the reciprocal axes of the conventional cell.", "The remaining notes are on the crystal's structure and ground state.", "In a crystal of molecules, the gap in r²SCAN+rVV10 was typically 35 to 45% narrower than by G₀W₀ in our tests."], "structure": {"cell": {"a": 5.863, "b": 4.908, "c": 19.286, "beta": 94.36}, "sites": [["C", "2a", -0.0044, -0.0306, 0.0844], ["C", "2a", 0.0098, 0.0417, 0.378], ["C", "2a", 0.0519, 0.2768, 0.1832], ["C", "2a", 0.1268, 0.1602, 0.1224], ["C", "2a", 0.1604, 0.6946, 0.7949], ["C", "2a", 0.1418, 0.6295, 0.2745], ["C", "2a", 0.2124, 0.3923, 0.8918], ["C", "2a", 0.2001, 0.467, 0.2224], ["C", "2a", 0.2332, 1, 0.3626], ["C", "2a", 0.2919, 0.5013, 0.8317], ["C", "2a", 0.2806, 0.3569, 0.4418], ["C", "2a", 0.3133, 0.7994, 0.313], ["C", "2a", 0.3864, 0.1832, 0.3996], ["H", "2a", -0.0336, 0.6396, 0.2885], ["H", "2a", 0.0553, 0.8812, 0.0376], ["H", "2a", 0.1437, 0.4362, 0.642], ["H", "2a", 0.2219, 0.7775, 0.7476], ["H", "2a", 0.2904, 0.2213, 0.1048], ["H", "2a", 0.3547, 0.5183, 0.4742], ["H", "2a", 0.3765, 0.4761, 0.2085], ["H", "2a", 0.4515, 0.4328, 0.8131], ["H", "2a", 0.4331, 0.6889, 0.6077], ["O", "2a", 0.48, 0.2805, 0.6949], ["S", "2a", -0.0094, 0.3008, 0.4361], ["Br", "2a", 0.3903, 0.1263, 0.9428]], "relaxed_in": "r²SCAN+rVV10", "starting_structure": "a measured one from the Crystallography Open Database"}, "values": {"electron_mass_mₑ": 3.0, "electron_masses_by_direction_mₑ": {"along b": 2.4, "at 23° from [101]": 2.8, "at 33° from [10−1]": 4.7}, "electron_density_of_states_mass_mₑ": 2.3, "effective_density_of_conduction_states_at_300_K_per_cm3": 8.7e+19, "conduction_bottom_at": "Γ", "distance_to_the_next_conduction_band_eV": 0.09, "hole_mass_mₑ": 4.9, "hole_masses_by_direction_mₑ": {"along b": 1.8, "along a": 23, "normal to the ab plane": "over 50"}, "hole_density_of_states_mass_mₑ": 7.6, "effective_density_of_valence_states_at_300_K_per_cm3": 5.2e+20, "valence_top_at": "near k = (0.49, 0.48, −0.38)", "distance_to_the_next_valence_band_eV": 0.0}, "ground_state": {"method": "r²SCAN+rVV10", "program": "dft", "energy_above_hull_meV_per_atom": 230, "magnetic_order": "none"}, "notes_on_the_results": {"notes": ["Holes, whose edge lies at a point near k = (0.49, 0.48, −0.38): 1.76 mₑ along b, 23.3 along a and 200 normal to the ab plane, with a harmonic mean of 4.88. Their density-of-states mass, with all bands and valleys, is 7.59 mₑ. At the edge's own wavevector, the next band lies 0.01 eV lower. Among the states within 0.1 eV of the edge, that vertical distance falls to zero.", "The remaining notes are on the crystal's structure and ground state.", "Its volume ends 7% smaller than in the measured structure from which it began. The calculation leaves out thermal and zero-point expansion."], "on_the_method": {"known_error": "We have no test on crystals of molecules or on bands as narrow as its electrons' and holes', whose masses depend strongly on the functional, and whose real carriers often hop as small polarons."}}, "run_times": {"this_property": ["r²SCAN+rVV10 single point with band energies, 6 runs (50 atoms, 18 k-points): from 11 s (bands at 1 k-point) to 2.8 min (bands at 320 k-points) on 16 vCPUs (AMD EPYC), summing to 8.0 min.", "BoltzTraP2, band interpolation and Boltzmann transport (50 atoms, 6 bands, 415 irreducible k-points): 4 s on 4 vCPUs (Intel Xeon).", "Together these used 2.1 vCPU-hours."]}}